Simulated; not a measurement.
{"material": "amorphous SiO₂/largely crystalline HfO₂ with an oxide layer of 50% Ga and 50% Po", "family": "dipole layers between amorphous silica and largely crystalline hafnia", "design": {"dopant": "Ga", "codopant": "Po", "share": 50}, "added_cations_1e14_per_cm2": {"Ga": 3.63, "Po": 3.63}, "method": "Learned potentials made this structure. NEP89 quenched the two films, and PET-MAD relaxed them, and then, with every mass set to 25 u, melted the middle of the stack at 5000 K, held it at 3200 K for 4.5 ps, cooled it to 1400 K in 9 ps and then to 100 K, and relaxed it. r²SCAN at 500 eV (PAW, Γ point, dipole correction) then relaxed it for up to 12 steps, towards 0.12 eV/Å. Atoms tagged 0 stayed where the potentials put them, and those tagged 2 moved as one body. The undoped stacks' and crystalline oxides' values were calculated beforehand in the DFT code, with the same PAW files. A threshold shift is the vacuum step of a blank, which is the same stack with a layer of HfO₂, less this stack's.", "check_against_measurements": "This method missed its check: for six elements, differences between mean shifts were 0.32 V off, where 0.25 was allowed and predicting no change gives 0.44. That supports a large change's direction, and not its size. The other quantities are unchecked. No measured shift was compared for Ga. No measured shift was compared for Po.", "limits": "There is no silicon channel, gate metal or fixed charge, and the layer was put at the interface by hand. The potentials have no explicit long-range electrostatics. PET-MAD's energies favour large dipoles more than r²SCAN's do, so it probably exaggerates differences between layers. The slab's free faces can set its gap. The melt's height is fixed by an assumed volume for each oxide, which the added thickness mostly repeats.", "note": "This is one small glass. Its step scatters from glass to glass by 0.6 to 1.2 V, depending on the layer, so only the mean of many is a prediction. A state's shares are as the DFT code divides it among the atoms, and another division would give other shares.", "zero_of_the_shifts": "The blank only adds HfO₂ to HfO₂, which should shift nothing, yet its vacuum step lies 0.26 ± 0.05 V from that of the stack with no layer, for an unknown cause. So the zero of these shifts is unsure by about that much, and those from the blank were mostly more negative than the measured ones.", "threshold_shift_of_all_cells_V": {"mean": -0.516, "standard_error": 0.066, "cells": 127, "mean_from_the_stack_with_no_layer": -0.252}, "r2SCAN": {"vacuum_step_hafnia_less_silica_eV": -1.097, "slab_gap_eV": 3.444, "highest_filled_state_shares": {"O": 0.95, "Si": 0.0, "Hf": 0.05, "Po": 0.0, "Ga": 0.0}, "lowest_empty_state_shares": {"O": 0.46, "Si": 0.01, "Hf": 0.01, "Po": 0.5, "Ga": 0.01}, "threshold_shift_V": -0.547, "largest_force_left_eV_per_angstrom": 0.561, "dopants": {"Ga": {"effective_coordination_number": 4.2, "oxygen_bond_angstrom": 1.857, "share_of_its_oxygens_on_Si": 0.07, "share_of_its_oxygens_on_Hf": 0.67}, "Po": {"effective_coordination_number": 3.51, "oxygen_bond_angstrom": 2.065, "share_of_its_oxygens_on_Si": 0.21, "share_of_its_oxygens_on_Hf": 0.36}}, "Si_O_Si_bridges": 44, "oxygens_on_one_Si": 8, "O_O_bonds": 0}, "structure_from_the_learned_potentials": {"cell_angstrom": [10.5, 10.5, 29.0], "elements": "O Si Si O O Si Si O O Si O O Si O O O O O Si O O O O O O O O O Si O O Si O O O Si Si O O O Si O O O Si O O Si O O Si Si Si O Si O O O O Si O O Si Si Si O Si Si O O O O O O Hf O Hf Hf O O O O Hf Hf O Hf O O O O O O Hf Hf O O Hf Hf O O Hf O O Hf Hf O O O O Hf Hf O O Hf O O Hf O O O O O Hf O O Hf O Hf O Hf O O O O Hf O O O Hf O O O O Hf Po Ga O Po O O Ga Po O O Ga Ga O O O O O Po O O O O", "tags": "0111010000010110100011110101010100000000111101111010001110010101110110011122112221212211122212112211221222211112112111221212121112222212112211211111111111111111111111", "positions_angstrom": [[0.079, 10.281, 7.636], [8.74, 1.68, 10.815], [7.258, 5.171, 11.388], [0.99, 3.579, 9.801], [1.404, 2.57, 7.432], [6.89, 3.33, 9.143], [5.028, 10.358, 7.0], [2.867, 2.865, 5.322], [10.083, 4.404, 7.656], [9.795, 4.608, 6.044], [2.537, 8.238, 8.404], [8.294, 2.854, 9.822], [1.362, 2.436, 5.811], [8.746, 8.823, 11.694], [4.362, 0.255, 10.844], [9.0, 10.304, 5.477], [6.947, 3.795, 12.166], [5.268, 10.115, 8.579], [1.043, 3.939, 8.232], [8.203, 4.44, 5.693], [8.476, 9.292, 9.203], [6.274, 6.332, 12.081], [1.427, 1.814, 11.896], [0.466, 8.861, 10.153], [4.459, 1.349, 6.697], [0.337, 7.506, 12.426], [0.972, 0.906, 5.42], [3.946, 8.224, 10.376], [0.024, 10.211, 5.998], [1.892, 4.325, 12.095], [4.045, 9.175, 6.467], [4.661, 1.866, 10.915], [6.815, 3.069, 7.476], [0.403, 8.743, 5.477], [2.076, 5.134, 7.837], [9.358, 0.05, 8.688], [3.682, 5.298, 8.059], [0.218, 3.483, 5.284], [10.279, 6.094, 5.594], [7.656, 1.917, 5.357], [3.289, 6.747, 10.539], [1.688, 5.874, 14.105], [9.62, 5.673, 18.076], [3.351, 2.722, 10.489], [0.621, 7.326, 6.217], [3.987, 5.578, 9.637], [7.548, 0.581, 10.987], [4.925, 9.465, 10.044], [6.3, 8.851, 10.628], [2.228, 7.192, 6.007], [10.363, 8.871, 11.684], [4.264, 2.882, 6.168], [7.805, 0.562, 6.222], [8.265, 0.832, 7.767], [0.248, 1.258, 12.861], [5.729, 2.407, 9.815], [6.87, 4.877, 9.79], [6.435, 10.212, 6.218], [4.238, 3.925, 7.425], [2.744, 5.298, 13.044], [4.31, 6.599, 7.305], [1.706, 6.674, 10.119], [3.308, 7.849, 7.016], [1.895, 3.094, 11.054], [1.129, 7.805, 9.096], [9.894, 0.909, 9.937], [7.058, 3.302, 5.905], [7.746, 9.5, 10.64], [3.398, 6.46, 12.118], [5.545, 3.432, 5.288], [0.199, 7.421, 7.802], [5.809, 2.905, 15.537], [9.617, 8.783, 18.047], [10.007, 3.698, 20.139], [4.252, 3.708, 22.19], [0.37, 3.71, 23.665], [2.974, 0.2, 18.315], [5.635, 5.349, 19.574], [5.668, 5.463, 21.708], [3.138, 5.458, 21.902], [2.812, 0.206, 23.713], [1.744, 0.154, 19.861], [6.916, 1.957, 23.291], [0.344, 5.497, 19.56], [8.389, 5.458, 21.903], [6.917, 8.956, 23.291], [8.795, 5.667, 11.706], [9.416, 1.981, 18.18], [6.789, 5.013, 14.601], [8.061, 7.206, 23.715], [5.621, 3.711, 23.663], [5.665, 1.96, 21.705], [5.642, 3.543, 13.628], [1.667, 8.955, 23.292], [4.151, 0.258, 15.739], [6.638, 3.828, 18.54], [1.666, 5.456, 23.293], [4.253, 7.208, 22.192], [2.342, 6.341, 16.916], [7.224, 6.163, 16.939], [1.666, 1.957, 23.291], [0.371, 0.21, 23.664], [1.026, 3.875, 16.149], [9.504, 3.708, 22.191], [9.503, 7.209, 22.191], [0.37, 7.212, 23.667], [0.416, 1.961, 21.707], [9.712, 0.166, 19.953], [6.808, 1.302, 17.534], [8.296, 7.169, 18.292], [5.748, 8.954, 19.548], [3.139, 8.957, 21.903], [9.513, 0.234, 16.354], [10.352, 2.216, 16.266], [8.062, 0.206, 23.714], [1.827, 4.235, 18.934], [8.338, 0.146, 18.26], [4.658, 3.625, 20.146], [2.811, 7.204, 23.715], [3.138, 1.959, 21.902], [6.965, 0.281, 19.829], [8.388, 8.958, 21.903], [5.734, 1.936, 19.453], [2.812, 3.707, 23.716], [1.7, 7.211, 19.429], [9.502, 0.208, 22.19], [4.448, 0.257, 19.965], [7.232, 4.22, 16.575], [4.117, 8.904, 18.216], [4.252, 0.208, 22.19], [5.62, 0.212, 23.664], [0.418, 5.462, 21.708], [8.389, 1.959, 21.901], [5.62, 7.211, 23.666], [0.572, 8.91, 19.561], [0.417, 8.961, 21.707], [8.82, 3.402, 15.891], [1.558, 9.363, 17.578], [6.917, 5.456, 23.292], [5.667, 8.961, 21.708], [4.467, 7.227, 20.108], [8.215, 7.506, 14.09], [8.062, 3.706, 23.715], [0.381, 1.915, 19.514], [3.968, 9.859, 13.91], [3.318, 7.201, 18.491], [6.922, 6.995, 19.698], [6.261, 7.002, 14.045], [9.381, 1.969, 12.268], [0.311, 7.945, 15.249], [5.362, 1.403, 16.461], [2.733, 4.231, 17.145], [5.834, 9.258, 13.669], [4.281, 1.826, 17.94], [0.066, 9.274, 16.448], [1.972, 7.205, 15.35], [3.99, 4.599, 13.792], [0.315, 10.144, 12.562], [1.495, 1.696, 17.755], [3.476, 8.092, 14.758], [7.098, 8.954, 18.009], [9.742, 6.222, 13.524], [4.923, 2.04, 12.51], [4.358, 5.657, 18.114], [0.434, 1.572, 14.404], [9.71, 7.291, 20.103]]}, "structure_after_r2SCAN": {"cell_angstrom": [10.5, 10.5, 29.0], "elements": "O Si Si O O Si Si O O Si O O Si O O O O O Si O O O O O O O O O Si O O Si O O O Si Si O O O Si O O O Si O O Si O O Si Si Si O Si O O O O Si O O Si Si Si O Si Si O O O O O O Hf O Hf Hf O O O O Hf Hf O Hf O O O O O O Hf Hf O O Hf Hf O O Hf O O Hf Hf O O O O Hf Hf O O Hf O O Hf O O O O O Hf O O Hf O Hf O Hf O O O O Hf O O O Hf O O O O Hf Po Ga O Po O O Ga Po O O Ga Ga O O O O O Po O O O O", "tags": "0111010000010110100011110101010100000000111101111010001110010101110110011122112221212211122212112211221222211112112111221212121112222212112211211111111111111111111111", "positions_angstrom": [[0.079, 10.281, 7.636], [8.729, 1.646, 10.826], [7.264, 5.0, 11.372], [0.98, 3.606, 9.81], [1.404, 2.57, 7.432], [6.912, 3.274, 9.122], [5.028, 10.358, 7.0], [2.867, 2.865, 5.322], [10.083, 4.404, 7.656], [9.795, 4.608, 6.044], [2.537, 8.238, 8.404], [8.326, 2.789, 9.773], [1.362, 2.436, 5.811], [8.767, 8.799, 11.686], [4.522, 0.174, 10.94], [9.0, 10.304, 5.477], [7.172, 3.533, 12.08], [5.268, 10.115, 8.579], [1.043, 3.939, 8.232], [8.203, 4.44, 5.693], [8.492, 9.275, 9.179], [6.171, 5.926, 12.211], [1.465, 1.799, 11.845], [0.455, 8.803, 10.12], [4.459, 1.349, 6.697], [0.291, 7.384, 12.384], [0.972, 0.906, 5.42], [3.961, 8.214, 10.353], [0.024, 10.211, 5.998], [2.428, 4.177, 11.909], [4.045, 9.175, 6.467], [4.632, 1.812, 10.781], [6.815, 3.069, 7.476], [0.403, 8.743, 5.477], [2.076, 5.134, 7.837], [9.358, 0.05, 8.688], [3.682, 5.298, 8.059], [0.218, 3.483, 5.284], [10.279, 6.094, 5.594], [7.656, 1.917, 5.357], [3.31, 6.737, 10.537], [1.7, 5.6, 13.96], [8.932, 5.14, 17.779], [3.262, 2.38, 10.092], [0.621, 7.326, 6.217], [3.998, 5.556, 9.641], [7.542, 0.531, 10.982], [4.986, 9.418, 10.034], [6.35, 8.738, 10.567], [2.228, 7.192, 6.007], [10.378, 8.763, 11.646], [4.264, 2.882, 6.168], [7.805, 0.562, 6.222], [8.265, 0.832, 7.767], [0.323, 1.127, 12.758], [5.757, 2.33, 9.748], [6.842, 4.794, 9.777], [6.435, 10.212, 6.218], [4.238, 3.925, 7.425], [2.929, 5.239, 12.993], [4.31, 6.599, 7.305], [1.731, 6.648, 10.109], [3.308, 7.849, 7.016], [2.0, 2.985, 10.912], [1.142, 7.767, 9.084], [9.896, 0.872, 9.953], [7.058, 3.302, 5.905], [7.768, 9.453, 10.62], [3.406, 6.539, 12.135], [5.545, 3.432, 5.288], [0.199, 7.421, 7.802], [5.813, 2.848, 15.408], [9.33, 8.5, 17.764], [9.618, 3.378, 19.854], [3.931, 3.384, 21.896], [0.049, 3.386, 23.37], [2.712, -0.088, 18.009], [5.315, 5.034, 19.302], [5.347, 5.139, 21.413], [2.817, 5.134, 21.608], [2.491, -0.118, 23.419], [1.472, -0.169, 19.561], [6.595, 1.633, 22.996], [-0.123, 5.139, 19.244], [8.068, 5.134, 21.608], [6.596, 8.632, 22.997], [8.753, 5.654, 11.596], [9.169, 1.699, 17.93], [7.104, 4.84, 14.47], [7.74, 6.882, 23.42], [5.3, 3.387, 23.368], [5.344, 1.636, 21.411], [5.772, 3.528, 13.521], [1.346, 8.631, 22.998], [4.009, 0.164, 15.395], [6.418, 3.633, 18.3], [1.346, 5.132, 22.999], [3.932, 6.884, 21.898], [1.966, 6.027, 16.79], [6.9, 6.143, 16.529], [1.346, 1.633, 22.996], [0.05, -0.114, 23.37], [0.705, 3.677, 16.0], [9.183, 3.384, 21.896], [9.182, 6.885, 21.897], [0.049, 6.888, 23.372], [0.095, 1.637, 21.413], [9.432, -0.141, 19.673], [6.529, 1.045, 17.344], [7.935, 6.983, 18.026], [5.424, 8.666, 19.272], [2.818, 8.633, 21.608], [9.239, -0.043, 16.068], [10.163, 1.902, 16.023], [7.741, -0.118, 23.419], [1.413, 3.893, 18.719], [8.054, -0.099, 18.012], [4.341, 3.307, 19.838], [2.49, 6.88, 23.421], [2.817, 1.635, 21.607], [6.69, -0.018, 19.595], [8.067, 8.634, 21.608], [5.444, 1.625, 19.187], [2.492, 3.383, 23.422], [1.327, 6.883, 19.176], [9.181, -0.116, 21.895], [4.157, -0.034, 19.656], [7.412, 4.111, 16.507], [3.803, 8.587, 17.95], [3.931, -0.116, 21.896], [5.299, -0.112, 23.369], [0.097, 5.138, 21.414], [8.068, 1.635, 21.606], [5.299, 6.887, 23.372], [0.29, 8.616, 19.278], [0.096, 8.637, 21.412], [8.673, 3.029, 15.502], [1.278, 9.079, 17.277], [6.596, 5.132, 22.998], [5.346, 8.637, 21.414], [4.124, 6.921, 19.83], [8.136, 7.405, 14.001], [7.742, 3.382, 23.421], [0.124, 1.625, 19.252], [3.829, 9.527, 13.759], [2.977, 6.884, 18.259], [6.561, 6.742, 19.391], [6.256, 6.729, 14.21], [9.427, 1.846, 12.27], [0.096, 7.574, 15.087], [5.164, 1.34, 16.181], [2.407, 3.924, 16.949], [5.676, 8.92, 13.641], [4.009, 1.567, 17.654], [-0.224, 9.001, 16.162], [1.808, 6.938, 15.219], [4.214, 4.753, 13.862], [0.44, 10.022, 12.466], [1.264, 1.418, 17.5], [3.282, 7.937, 14.858], [6.793, 8.717, 17.75], [9.655, 6.108, 13.426], [4.731, 2.29, 12.327], [4.053, 5.359, 17.84], [0.55, 1.309, 14.314], [9.348, 6.934, 19.749]]}, "run_times": ["melt and quench of 2 cells with the learned potential PET-MAD, 64 runs (166 atoms): 2,006 to 6,921 s each on 4 vCPUs (AMD EPYC, Intel Xeon).", "r²SCAN relaxation, 128 runs (166 atoms): 451 to 1,874 s each on 16 vCPUs (AMD EPYC, Intel Xeon).", "HSE06 single point, 4 runs (166 atoms): 658 to 1,834 s each on 16 vCPUs (AMD EPYC, Intel Xeon)."]}